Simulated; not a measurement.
{"formula": "LuPd2Sn", "space_group": "Fm-3m", "property": "shifts of the vibrations at Γ with pressure", "method": {"name": "harmonic modes at Γ, from force constants by perturbation theory in r²SCAN, in cells with 2% less and more volume, with the shape and atoms relaxed", "program": "Our DFT code, with our own scripts for the modes and their slopes", "known_error": "In our only test on a metal, Sb, the slope was nearly twice the measured one, while in 14 insulators without moments, half of 62 measured slopes, all under 10 cm⁻¹ per GPa, were met within 0.4."}, "notes": ["A Grüneisen parameter is −d ln ν/d ln V, and a slope is that times the frequency over the bulk modulus, both at zero pressure and 0 K.", "In our tests, two codes' Grüneisen parameters differed by up to 0.15 for lines above 170 cm⁻¹, and mostly by up to 0.4 for those from 90 to 150, and none under 90 was compared. For a line near 90 cm⁻¹ that pressure softens fast, they were −5.9 and −4.4.", "In our tests on 20 non-magnetic metals in r²SCAN, 1.5 times the k-points along each axis changed the highest line's Grüneisen parameter by 3% or less in 18, and by 10 and 14% in the other two.", "The k-points can move a metal's low modes far: in our tests a denser mesh raised one by half in one metal, and made a large imaginary one real in another.", "The values leave out spin–orbit coupling."], "caution": "Some of these results are doubtful; see the notes after them.", "values": {"highest_mode_slope_cm-1_per_GPa": 2.1, "highest_mode_gruneisen_parameter": 2.0, "least_gruneisen_parameter_of_modes_from_50_cm-1": 2.0, "modes": [{"frequency_cm-1": 70, "symmetry": "T2g", "allowed_in": "Raman", "gruneisen_parameter": 5.5, "slope_cm-1_per_GPa": 3.0, "kinetic_energy_and_motion": "Pd 100%"}, {"frequency_cm-1": 127, "symmetry": "T1u", "allowed_in": "infrared", "gruneisen_parameter": 2.9, "slope_cm-1_per_GPa": 2.9, "kinetic_energy_and_motion": "Pd 58%, Lu 21%, Sn 21%"}, {"frequency_cm-1": 135, "symmetry": "T1u", "allowed_in": "infrared", "gruneisen_parameter": 2.0, "slope_cm-1_per_GPa": 2.1, "kinetic_energy_and_motion": "Sn 56%, Lu 44%"}], "bulk_modulus_GPa": 128}, "structure": {"cell": {"a": 6.666}, "sites": [["Lu", "4a", 0, 0, 0], ["Pd", "8c", 0.25, 0.25, 0.25], ["Sn", "4b", 0.5, 0.5, 0.5]], "relaxed_in": "r²SCAN", "starting_structure": "a measured one from the Crystallography Open Database"}, "ground_state": {"method": "r²SCAN", "program": "our DFT code", "energy_above_hull_meV_per_atom": 0, "magnetic_order": "none"}, "repeats": [{"of": "the vibrations' shifts with pressure", "report": ["The three cells' force constants were calculated again, by displacements in VASP with r²SCAN, which gives a Grüneisen parameter of 5.15 at 71 cm⁻¹ and 2.01 at 136 cm⁻¹. The strained cells and the bulk modulus are the first calculation's, and weren't repeated. The k-mesh is finer than the first calculation's, so a difference may come from the mesh as well as from the program."]}], "notes_on_the_results": {"notes": ["If it's really a metal, free electrons largely hide the infrared lines.", "A separate calculation of its harmonic spectrum, by frozen waves, found no imaginary mode at its own wavevectors."]}, "run_times": {"this_property": ["Our DFT code, r²SCAN relaxation in a fixed cell, 3 runs (4 atoms, 14×14×14 k-mesh, 1 step): 11 to 12 s each on 4 vCPUs (Intel Xeon), summing to 35 s.", "Our DFT code, r²SCAN DFPT Γ-point phonons with their ground state, 3 runs (4 atoms, 14×14×14 k-mesh): 2.9 to 4.8 min each on 16 vCPUs (Intel Xeon), summing to 12 min.", "Together these used 3.3 vCPU-hours."]}}